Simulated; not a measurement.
{"formula": "GaPO4", "space_group": "P3_121", "property": "point defect", "of": {"defect": "Cl on O's site", "site": ["O", "6c", 0.1343, 0.7259, 0.7951]}, "method": {"name": "r²SCAN supercell at one k-point, searched from several starting structures in PBEsol, relaxed in VASP, given its energies by single points in our DFT code, corrected for its size, and set against HSE06's band edges", "program": "VASP 6.6.1 for the supercells' structures, with our DFT code for their energies, our DFT code for the band edges and the permittivity, and pydefect 0.10.1 for the correction", "known_error": "Twenty donors' levels were 0.15 eV from measured ones on average, but the seven deeper than 0.1 eV were 0.4 off and the worst 1.4; formation energies were 0.5 eV off for Schottky and Frenkel pairs, nearly all in halides, and a like calculation of neutral oxygen vacancies was 0.8 eV off. All those tests but the oxygen vacancies' had VASP's energies for the supercells, and not our DFT code's. The cells weren't relaxed again in our DFT code, which would usually change the energies only slightly. A capture's relaxation and emission peak are more sensitive to that."}, "notes": ["The remaining notes are on the crystal's structure and ground state.", "The gap in r²SCAN is typically 20 to 30% too narrow, by our tests."], "caution": "Some of these results are doubtful; see the notes after them.", "values": {"host_band_gap_eV": 6.68, "stable_charges": [1, -1], "transition_levels": [{"charges": "+1/-1", "above_valence_band_eV": 4.87, "below_conduction_band_eV": 1.82}], "formation_energy_with_fermi_level_at_valence_band_top_eV": {"+1": -2.41, "0": 2.81, "-1": 7.32}, "formation_energy_with_fermi_level_in_mid_gap_eV": null, "growth_for_these_energies": {"favours_the_defect": "most", "chemical_potentials_from_elements_at_0_K_eV": {"Cl": -1.36, "O": -3.17}, "in_equilibrium_with": ["elemental P", "solid GaP₃O₉ from the Materials Project", "solid GaCl₃ from the Materials Project"]}, "capture_of_a_carrier": {"charge_before": -1, "captures": "hole", "zero_phonon_line_eV": 4.51, "relaxation_energy_eV": 2.64, "mean_phonon_energy_meV": 39, "huang_rhys_factor": null, "classical_barrier_to_nonradiative_capture_eV": 0.33, "emission_peak_if_radiative_eV": 1.87, "emission_width_at_300_K_eV": 0.94}}, "structure": {"cell": {"a": 4.904, "c": 11.082}, "sites": [["Ga", "3a", 0.4561, 0, "1/3"], ["P", "3b", 0.4559, 0, "5/6"], ["O", "6c", 0.0886, 0.6808, 0.2746], ["O", "6c", 0.1343, 0.7259, 0.7951]], "relaxed_in": "r²SCAN", "starting_structure": "a measured one from the Crystallography Open Database"}, "ground_state": {"method": "r²SCAN", "program": "our DFT code", "energy_above_hull_meV_per_atom": 0, "magnetic_order": "none"}, "notes_on_the_results": {"notes": ["Charges from +1 to −1 were calculated, in a supercell of 72 atoms whose images lie 9.8 Å apart. There, at one mean-value k-point, away from Γ, VASP relaxed twelve defect structures with PBEsol, and then, with r²SCAN, the best at each charge that the defect held. A relaxation stops, often at its first step in the second functional, once it is predicted to gain under 4 meV more in the first or 8 meV in the second, and that gain is counted. One that runs out of steps may have up to 50 meV left. The size correction (after Kumagai and Oba) uses a static permittivity of 5.5 to 5.6 by axis. Of two sites it is on the one that is lowest in PBEsol at a charge of +1. Its other charges were started only there, and on another site its levels may differ.", "Aligned by the mean electrostatic potential, HSE06's valence-band top lies 0.86 eV below r²SCAN's, and its conduction-band bottom 0.43 eV above r²SCAN's, whose gap is 5.39 eV with the supercell's settings. Unless it is said below, a deep level stays put while those edges move, so its depth changes by that edge's shift.", "The formation energies and levels are from single points in our DFT code with r²SCAN, at the same k-point, on the structures that VASP relaxed: the perfect cell's and the defect's at charges of +1, 0 and −1. The elements' energies are our DFT code's too, as the chemical potentials are. The structures, the spins, the orbitals that decide which states count and the relaxation that follows a capture are VASP's. So are r²SCAN's own gap and band edges above, and the energy by which the perfect crystal traps a carrier, which therefore compares only roughly with the energies here.", "The level (+1/−1) takes more than one electron at once (negative U), and there the charge 0 lies 0.36 eV higher.", "At a charge of +1, it has 1 P at 1.99 Å, where O had 1 P at 1.53 Å and 1 Ga at 1.83 Å (of which 1 Ga is now 2.97 Å away), and lies 0.4 Å off the site, and one Ga atom has moved 1.2 Å away from the defect's site. At a charge of −1, it has 2 Ga at 2.34 to 2.53 Å and 2 O at 2.71 Å, where O had 1 P at 1.53 Å and 1 Ga at 1.83 Å (of which 1 P is now 2.93 Å away), and lies 1.6 Å off the site, and 4 O atoms have moved 0.6 to 0.7 Å off their sites.", "At a charge of −1 the defect can capture a hole from the valence-band top, which frees 4.51 eV. The atoms then move, by 14.5 amu^½ Å in mass-weighted distance, and give 2.64 eV to phonons, so the emission peaks at 1.87 eV. Of that relaxation, 0.37 eV is the correction for the cell's size, mostly for the ions' polarisation beyond it. The motion and its forces are only those within the cell. By the forces that set off that motion, the phonons' mean energy is 39 meV, and so the Huang–Rhys factor is 68. That makes the band 0.75 eV wide at half its height in the cold, and 0.94 eV at 300 K. The two states' parabolas cross 0.33 eV up, which is the classical barrier to capture without light. Any error in HSE06's gap passes into these energies. This capture is at the level (0/−1), 4.51 eV above the valence-band top and 2.17 eV below the conduction-band bottom. That isn't among the levels above, since the state at a charge of 0 misses being stable by 0.36 eV where it comes nearest. In that state, with one unpaired electron and 79% of the atoms' spin on one P, one O and one Cl, it has 1 Ga at 2.17 Å and 1 P at 2.58 Å, where O had 1 P at 1.53 Å and 1 Ga at 1.83 Å, and lies 1.0 Å off the site. Stiff modes rule the phonons' mean energy, and far softer ones the atoms' motion, so that Huang–Rhys factor can't be trusted. The hole is taken from its band's edge, though by this method it first traps itself in this crystal, by 0.93 eV, which would lower the zero-phonon line by as much. In our tests in GaN, this method's emission peaks were 0.15 to 0.9 eV too low.", "At a charge of −1 at least one starting structure didn't settle, or rearranged the whole cell, and is left out.", "Cl₂ and O₂ are taken as no richer than at 1000 K and 1 bar, and all else is at 0 K. With the Fermi level less than 2.41 eV above the valence-band top its energy is below zero, so it would form until it had pushed the Fermi level back. The supercell's shape and volume were held, and the strain around this Cl reaches its images, so the formation energies may be too high or too low.", "Only the nearest neighbours are listed, so longer bonds may be left out. HSE06 often makes so wide a gap too narrow, by a few tenths of an eV or, in the widest, by over 2 eV, so levels may lie further from one edge or both than is given, and one just inside the true gap may be missed. The edges' error also passes into the formation energies of charged states, and of those with a shallow or localised carrier.", "At one or more charges, the potentials at the distant atoms, on which the correction for the supercell's size is aligned, disagree among themselves. So that correction is unusually uncertain there, and the values that it's likeliest to spoil aren't given."]}, "run_times": {"this_property": ["Our DFT code, r²SCAN single point, 5 runs: from 16 s (18 atoms, 50 k-points) to 59 s (72 atoms, 1 k-point, charged cell) on 4 vCPUs (Intel Xeon), summing to 3.3 min.", "Our DFT code, HSE06 single point with band energies (18 atoms, 36 k-points, bands at 1 k-point): 44 s on 16 vCPUs (AMD EPYC).", "Our DFT code, r²SCAN single point with band energies (18 atoms, 108 k-points, bands at 4 k-points): 16 s on 4 vCPUs (AMD EPYC).", "Our DFT code, r²SCAN DFPT Γ-point phonons, permittivity and Born charges with their ground state (18 atoms, 50 k-points, further k-points of its own for the field's response): 2.3 min on 4 vCPUs (Intel Xeon Platinum 8259CL).", "pydefect, finite-size charge corrections, 12 runs: 2 to 3 s each on 4 vCPUs, summing to 30 s.", "Its runs, timed or not, include those on the perfect crystal, and any on an element, but not those behind its hull of competing phases."]}}